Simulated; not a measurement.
{"material": "amorphous P₁₀Se₇₇S₁₃", "nominal_atomic_percent": {"P": 10.0, "S": 13.0, "Se": 77.0}, "how_its_cells_were_made": "A learned potential (a NEP) cooled 6 melts of about 100 atoms (starting temperature 1200 K) at 0.7 K/ps, under 0.3 GPa, and another, PET-MAD, annealed them. VASP, in r²SCAN+rVV10 without spin, then relaxed each glass's atoms and volume at 0 K. The melts were cooled under a load, which was chosen to bring six trial glasses near their measured densities. So fast a quench leaves more disorder than a real glass has, and the composition may really crystallise or unmix.", "cell": "Number 1 of 6. One cell's values scatter about the glass's.", "atoms_in_the_cell": {"P": 10, "S": 13, "Se": 77}, "structure": {"method": "A learned potential's quench, last relaxed in r²SCAN+rVV10 by our DFT code.", "cubic_cell_side_angstrom": 14.503, "positions_angstrom": {"P": [[13.8, 7.03, 1.59], [10.57, 13.87, 0.68], [13.13, 12.53, 13.31], [11.7, 5.94, 9.72], [10.54, 1.07, 5.55], [4.42, 9.93, 11.45], [4.91, 4.17, 3.61], [4.81, 8.7, 8.18], [3.45, 0.96, 2.81], [14.47, 4.32, 11.23]], "S": [[6.26, 13.89, 9.14], [2.47, 9.08, 11.73], [5.51, 8.24, 11.52], [13.77, 7.71, 3.61], [8.88, 4.16, 8.76], [2.59, 1.41, 0.91], [10.6, 8.6, 4.59], [7.99, 5.37, 14.02], [0.5, 5.28, 1.9], [2.46, 8.37, 1.53], [9.81, 11.92, 1.23], [4.7, 6.09, 3.55], [1.94, 9.36, 5.69]], "Se": [[0.78, 5.94, 12.27], [2.82, 13.96, 14.4], [6.66, 12.35, 13.23], [6.87, 8.22, 7.62], [8.07, 9.86, 10.92], [11.86, 0.41, 10.03], [3.87, 5.34, 0.39], [9.32, 7.29, 3.37], [3.16, 3.25, 7.58], [2.28, 5.07, 6.41], [10.05, 10.61, 13.98], [9.98, 12.2, 4.75], [13.31, 8.26, 7.52], [1.86, 6.65, 8.1], [10.45, 7.4, 12.26], [5.74, 1.1, 2.49], [11.2, 13.68, 12.99], [4.58, 10.66, 9.21], [6.94, 11.44, 5.79], [9.56, 0.48, 9.65], [5.92, 3.42, 5.45], [2.88, 3.03, 3.59], [12.31, 9.37, 3.44], [9.92, 13.65, 6.61], [10.13, 10.47, 8.15], [9.03, 2.71, 10.38], [8.7, 2.36, 5.12], [4.62, 13.94, 10.65], [7.03, 5.07, 12.07], [5.83, 1.0, 7.72], [12.72, 3.32, 12.33], [3.48, 4.48, 12.73], [13.93, 2.53, 14.17], [5.94, 3.32, 1.77], [9.55, 2.61, 1.27], [12.38, 10.38, 13.81], [1.16, 10.79, 12.18], [9.84, 4.12, 14.03], [10.09, 11.0, 10.49], [4.12, 8.91, 6.03], [11.96, 6.81, 0.63], [7.29, 10.22, 3.82], [3.8, 7.01, 9.35], [2.19, 12.76, 7.89], [3.98, 7.67, 0.13], [0.59, 13.09, 9.53], [1.32, 2.15, 8.53], [0.62, 12.81, 6.01], [13.73, 13.43, 0.85], [12.12, 12.84, 4.06], [11.39, 0.52, 3.52], [4.71, 14.35, 5.97], [11.91, 2.27, 6.92], [10.56, 5.29, 3.37], [0.67, 0.29, 4.98], [5.53, 3.29, 12.36], [0.52, 8.54, 0.44], [1.89, 11.21, 4.54], [6.51, 13.57, 4.74], [4.78, 11.17, 13.98], [5.21, 9.76, 2.89], [11.54, 6.77, 7.55], [1.36, 12.5, 1.09], [12.36, 7.75, 10.89], [4.57, 11.74, 1.82], [12.96, 0.42, 7.91], [5.81, 14.45, 12.59], [1.48, 2.6, 10.82], [13.58, 4.68, 9.16], [8.75, 7.59, 10.7], [8.66, 0.57, 0.41], [6.36, 5.73, 6.64], [6.63, 4.58, 8.63], [13.49, 3.68, 1.65], [12.28, 10.5, 7.4], [14.32, 10.99, 10.24], [9.86, 4.39, 5.45]]}}, "density": {"method": "The volume that VASP's r²SCAN+rVV10 gave after the learned potential's quench.", "known_error": "It was about 4% under the measured density in 32 chalcogenide glasses and films.", "g_per_cm3": 3.71}, "thermal_conductivity": {"method": "Calculated by the harmonic theory of Allen and Feldman, in r²SCAN+rVV10 without spin, by our plane-wave PAW DFT code. That relaxed the cell's atoms again at its volume, to 0.003 eV/Å, and found its force constants by perturbation theory, at 300 eV and Γ. They were interpolated to 4×4×4 wavevectors, with the long-ranged forces of the Born charges. A mode's diffusivity sums its couplings to the others by the heat flux, and we gave that sum's delta function a Gaussian's standard deviation of 0.39 meV, which is four spacings of the lower half of the modes. The modes have Bose–Einstein statistics, and the structure is frozen at every temperature. Anharmonicity, the long free paths of sound waves, any electrons' heat and a film's interfaces are left out.", "known_error": "It usually reads low, and it failed its check on changes. For about 35 chalcogenide glasses and films at room temperature, it gave a median of about 0.75 of the measured value, and 0.6 to 1.15 for eight in ten. Most bulk selenides read about 0.7, as did Ge₂Sb₂Te₅, the best-measured film, while one laboratory's films and two Te-rich glasses mostly read high. It followed the changes among bulk Ge–Ga–Se glasses, but among like tellurides it did worse than assuming none. Other temperatures are unchecked, and many such glasses soften or crystallise below 600 K.", "at_300_k_w_per_m_k": 0.121, "along_x_y_and_z_at_300_k_w_per_m_k": [0.126, 0.114, 0.122], "by_temperature_w_per_m_k": {"100 K": 0.113, "150 K": 0.117, "200 K": 0.119, "250 K": 0.12, "300 K": 0.121, "400 K": 0.121, "500 K": 0.121, "600 K": 0.122}}, "dielectric_response": {"method": "Perturbation theory in r²SCAN+rVV10 by our DFT code, on one shifted k-point, with the ions' part from the harmonic modes at Γ. One soft mode can dominate that part in a cell.", "known_error": "These weren't checked against measurements, and defect levels in a quenched cell's gap can inflate them. In 99 chalcogenide cells the electronic constant was a median 6% above that of a method in VASP, and the static one 9%.", "electronic_dielectric_constant": 6.72, "static_dielectric_constant": 10.8, "mean_born_charges_e": {"P": 1.63, "S": -0.65, "Se": -0.1}}, "run_times": ["r²SCAN+rVV10 relaxation, perturbation theory with a field and Allen–Feldman sums in our DFT code (100 atoms): 1,067 s on 16 vCPUs (AMD EPYC)."]}